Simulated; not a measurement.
{"formula": "Fe2Ni", "space_group": "Immm", "property": "magnetic ground state among collinear orders", "method": {"name": "r²SCAN", "program": "dft", "known_error": "On metals of V to Ni other than oxides and halides in our tests, it told rightly whether a magnet has a net moment or is an antiferromagnet in 82 of 96, made strong magnets' net moments 14% too large on average, and gave moments to 13 of 22 that have no magnetic order. Its competing phases and elements may have used any of our builds. Put on one zero, their energies agreed within 0.13 meV per atom in nine of ten, but about one magnetic run in fifty ended in another state."}, "notes": ["The moments are spins alone, and a site's is that within a sphere whose radius is about 0.4 of its atom's shortest bond.", "Moments that are too large can reverse the polarisation's sign, as they do in iron.", "r²SCAN puts the magnetic metals Cr, Fe and Co too low in energy beside many of their compounds, so one that has been made can seem unstable, most of all where that element is among its competing phases.", "In our tests r²SCAN made most magnetic metals' net moments too large, a few by over half. A weak moment can be several times too large, and even a large one may not be real."], "caution": "Some of these results are doubtful; see the notes after them.", "values": {"magnetic_order": "ferromagnetic", "kind_of_order_is_decided_in_this_method": true, "net_moment_μB_per_formula_unit": 6.51, "magnetisation_T": 2.19, "site_moments_μB": {"Fe": 2.97, "Ni": 0.88}, "spin_polarisation_at_fermi_level_percent": -52, "list_of_orders": [{"order": "parallel spins", "energy_meV_per_magnetic_atom": 0}, {"order": "spins opposed in none of the Fe–Fe pairs at 2.49 Å, none at 2.63 Å and all at 2.75 Å", "energy_meV_per_magnetic_atom": 84}, {"order": "spins opposed in 1/4 of the Fe–Fe pairs at 2.49 Å, half at 2.63 Å and half at 2.75 Å", "energy_meV_per_magnetic_atom": 165}, {"order": "spins opposed in half of the Fe–Fe pairs at 2.49 Å, none at 2.63 Å and none at 2.75 Å", "energy_meV_per_magnetic_atom": 215}, {"order": "spins opposed in all of the Fe–Fe pairs at 2.49 Å, none at 2.63 Å and all at 2.75 Å", "energy_meV_per_magnetic_atom": 267}]}, "structure": {"cell": {"a": 2.635, "b": 3.159, "c": 8.328}, "sites": [["Fe", "4i", 0, 0, 0.3348], ["Ni", "2a", 0, 0, 0]], "relaxed_in": "r²SCAN", "starting_structure": "a calculated one from the Alexandria database"}, "ground_state": {"method": "r²SCAN", "program": "dft", "energy_above_hull_meV_per_atom": 38}, "notes_on_the_results": {"notes": ["By their coarse meshes of k-points, the list's energies can be several meV off.", "The polarisation is averaged over about 0.1 eV, and is negative since it favours the minority spin.", "This is the lowest state found from 18 collinear starts. The list's distances and energies, per Fe or Ni atom, are from rougher runs with fewer k-points, on the structure relaxed from parallel spins. With the two compared states relaxed and with the full k-points, the best other state lies 76 meV per Fe or Ni atom higher. The list leaves out further states, from +231 up."]}}